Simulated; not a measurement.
{"material": "amorphous Sn₇₅Ga₁₇In₈ oxide", "family": "amorphous oxide semiconductors", "design": {"base": "Sn", "second": "In", "second_percent": 8, "third": "Ga", "third_percent": 17, "fourth": null, "fourth_percent": 0}, "nominal_atomic_percent": {"Ga": 5.91, "In": 2.78, "O": 65.22, "Sn": 26.09}, "method": "One cell of this glass, which learned potentials quenched from the melt and DFT then relaxed. One cell's values scatter about the glass's. Springs kept the hot anions from pairing. So fast a quench leaves more disorder than a real glass has, and the composition may really crystallise or unmix. VASP then calculated the cells in r²SCAN+rVV10 at one k-point, without spin. A cell counts as relaxed if no force is over 0.15 eV/Å. A learned potential proposes how the ions follow a strain or a field, and directions in which it slides are pinned. That can leave one cell's modulus a fifth too high. The moduli are Voigt's averages, an upper bound. Neighbours are counted within 1.32 times the cation's usual distance to its three nearest anions, and their means are over the cations. The mean bond length averages each kind of bond's median. The formation energy is from the elements' crystals and molecules, whose runs had their own cutoff and k-meshes, with no correction. The electrons' responses are plain r²SCAN's. The spectrum is of independent electrons on a finer mesh, with the empty bands raised by HSE06's shift. Tauc's line is fitted where α is 30,000 to 200,000 per cm, and no gap is given where it ends well below the cells' lowest transitions. The index is at 633 nm, from ε∞ in a finite field, with that spectrum's dispersion.", "check_against_measurements": {"summary": "Against measurements on dense films and bulk glasses of oxides and oxynitrides, this method's mean error, and its root-mean-square error in a change, were: density 1% low and 5% (45 cases); Young's modulus 18% low and 21% (29 cases); index 1% high and 3% (34 cases); dielectric constant κ 3% low and 37% (76 cases); Tauc gap 13% low and 23% (31 cases, and 1 with no value). Over amorphous materials of all sorts, they were 1% high and 2% for 50 bond lengths, and 1% high and 13% for 53 coordination numbers. No formation energy or thermal conductivity was compared.", "properties": {"density": {"bar": "met", "least_change_taken_as_resolved": "12%"}, "Young's modulus": {"bar": "missed, with an error in a change of 21% (23% among films), against a bar of 11% and 64% for predicting no change", "least_change_taken_as_resolved": "26%"}, "refractive index": {"bar": "missed, with an error in a change of 4.1% among films, against a bar of 3.5% and 19% for predicting no change", "least_change_taken_as_resolved": "7%"}, "dielectric constant κ": {"bar": "missed, with an error in a change of 37% (45% among films), against a bar of 15% and 90% for predicting no change", "least_change_taken_as_resolved": "57%"}, "mean bond length": {"bar": "missed, with an error in a change of 2.7% among films, against a bar of 2% and 22% for predicting no change", "least_change_taken_as_resolved": "4%"}, "mean coordination number": {"bar": "missed, with an error in a change of 13% (15% among films), against a bar of 10% and 69% for predicting no change", "least_change_taken_as_resolved": "17%"}}}, "atoms_in_the_cell": {"Ga": 7, "In": 3, "O": 67, "Sn": 26}, "density_g_per_cm3": 6.583, "youngs_modulus_gpa": 156.753, "mean_coordination": 5.722, "mean_bond_length_angstrom": 2.049, "formation_energy_ev_per_atom": -1.813, "bulk_modulus_gpa": 141.021, "shear_modulus_gpa": 59.614, "failures": [], "structure_from_the_learned_potential": {"cubic_cell_side_angstrom": 10.814, "positions_angstrom": {"Ga": [[9.608, 10.635, 6.449], [8.148, 6.383, 6.539], [4.476, 9.778, 2.079], [1.867, 10.3, 4.295], [9.123, 4.622, 4.174], [8.659, 9.157, 8.882], [3.878, 8.888, 7.262]], "In": [[2.555, 1.22, 6.88], [6.401, 5.738, 2.085], [2.257, 9.373, 10.033]], "O": [[8.412, 3.571, 5.6], [9.145, 7.486, 7.694], [8.875, 9.486, 1.524], [8.3, 4.965, 2.528], [5.101, 10.365, 7.203], [0.091, 3.958, 4.369], [1.332, 1.067, 5.26], [1.344, 1.806, 10.589], [2.478, 2.849, 8.191], [8.927, 10.756, 9.912], [3.67, 3.445, 3.02], [2.686, 10.231, 2.545], [0.295, 4.597, 1.087], [8.949, 9.223, 4.674], [8.091, 4.497, 10.581], [2.812, 0.258, 8.786], [10.281, 1.259, 7.714], [4.065, 1.981, 5.579], [5.199, 2.069, 9.057], [7.732, 2.33, 8.504], [4.827, 7.823, 8.614], [0.415, 4.121, 7.0], [9.399, 6.717, 0.478], [5.394, 4.118, 0.84], [3.211, 10.168, 5.683], [8.41, 5.043, 7.88], [5.645, 4.373, 6.509], [9.182, 6.286, 5.002], [10.448, 8.698, 9.442], [0.705, 6.806, 6.055], [4.054, 9.351, 0.251], [0.593, 10.327, 0.257], [3.039, 5.931, 1.363], [6.485, 10.419, 9.791], [0.251, 6.079, 9.011], [7.677, 0.502, 2.941], [6.982, 7.397, 3.255], [6.184, 2.998, 3.66], [10.766, 7.547, 2.675], [9.411, 1.167, 5.234], [1.878, 5.678, 3.552], [5.492, 6.816, 0.496], [1.581, 7.983, 0.695], [8.104, 10.184, 7.437], [9.353, 1.855, 0.639], [6.32, 9.58, 1.458], [6.02, 9.393, 4.586], [4.111, 8.117, 3.011], [2.759, 3.902, 10.617], [7.586, 7.867, 9.661], [1.301, 2.465, 2.494], [5.599, 5.041, 9.164], [6.678, 1.162, 5.921], [1.603, 8.492, 4.287], [3.066, 5.7, 8.728], [3.653, 1.393, 0.881], [2.236, 8.526, 8.151], [0.344, 0.131, 3.093], [3.981, 7.394, 6.103], [4.931, 0.566, 3.13], [6.454, 6.933, 6.332], [6.626, 1.955, 0.711], [3.157, 4.702, 5.989], [0.035, 9.289, 6.418], [5.19, 5.571, 3.845], [9.176, 2.753, 3.121], [10.373, 3.359, 9.306]], "Sn": [[5.017, 0.231, 5.181], [3.287, 1.954, 9.802], [1.364, 4.392, 8.882], [5.378, 7.442, 4.586], [4.121, 5.51, 10.528], [6.568, 0.652, 8.034], [10.41, 8.387, 0.81], [1.585, 0.738, 1.529], [9.374, 3.237, 7.448], [4.792, 5.932, 7.415], [7.614, 9.287, 3.189], [6.536, 3.376, 9.89], [5.772, 8.56, 10.294], [4.641, 3.853, 4.882], [10.41, 1.287, 9.785], [0.425, 7.768, 7.8], [9.347, 3.787, 1.233], [7.779, 0.289, 0.762], [0.031, 1.913, 3.994], [7.732, 1.937, 4.4], [2.192, 7.469, 2.581], [1.353, 5.058, 5.435], [5.066, 2.32, 2.047], [8.944, 6.171, 9.495], [10.474, 7.973, 4.642], [2.049, 4.282, 1.985]]}}, "structure_relaxed_by_dft": {"cubic_cell_side_angstrom": 10.798, "positions_angstrom": {"Ga": [[9.57, 10.584, 6.391], [8.132, 6.363, 6.529], [4.476, 9.773, 2.073], [1.852, 10.279, 4.294], [9.114, 4.624, 4.159], [8.642, 9.141, 8.861], [3.86, 8.88, 7.243]], "In": [[2.533, 1.229, 6.873], [6.4, 5.746, 2.079], [2.248, 9.352, 10.017]], "O": [[8.392, 3.583, 5.592], [9.131, 7.49, 7.668], [8.865, 9.473, 1.533], [8.284, 4.959, 2.514], [5.088, 10.355, 7.195], [0.095, 3.947, 4.363], [1.327, 1.081, 5.247], [1.34, 1.799, 10.57], [2.474, 2.852, 8.184], [8.911, 10.736, 9.899], [3.662, 3.436, 3.016], [2.672, 10.201, 2.538], [0.304, 4.586, 1.077], [8.955, 9.235, 4.684], [8.078, 4.488, 10.562], [2.803, 0.253, 8.77], [10.266, 1.248, 7.698], [4.052, 1.984, 5.573], [5.19, 2.064, 9.042], [7.73, 2.324, 8.497], [4.812, 7.81, 8.604], [0.414, 4.112, 6.993], [9.372, 6.705, 0.487], [5.387, 4.108, 0.833], [3.199, 10.153, 5.679], [8.402, 5.029, 7.868], [5.65, 4.365, 6.502], [9.174, 6.29, 4.989], [10.439, 8.687, 9.431], [0.708, 6.787, 6.055], [4.045, 9.335, 0.247], [0.59, 10.302, 0.27], [3.051, 5.926, 1.369], [6.475, 10.404, 9.769], [0.235, 6.068, 8.999], [7.66, 0.509, 2.945], [6.994, 7.389, 3.265], [6.176, 3.001, 3.649], [10.742, 7.544, 2.678], [9.394, 1.19, 5.237], [1.863, 5.671, 3.547], [5.492, 6.81, 0.496], [1.583, 7.954, 0.692], [8.078, 10.166, 7.414], [9.346, 1.847, 0.638], [6.314, 9.569, 1.455], [6.009, 9.389, 4.581], [4.119, 8.11, 3.013], [2.764, 3.889, 10.618], [7.565, 7.842, 9.638], [1.302, 2.456, 2.489], [5.594, 5.033, 9.145], [6.665, 1.172, 5.915], [1.616, 8.462, 4.284], [3.052, 5.691, 8.722], [3.65, 1.378, 0.883], [2.229, 8.504, 8.14], [0.327, 0.123, 3.088], [3.967, 7.382, 6.086], [4.914, 0.573, 3.127], [6.441, 6.929, 6.324], [6.623, 1.947, 0.706], [3.158, 4.694, 5.984], [0.061, 9.277, 6.402], [5.18, 5.566, 3.833], [9.162, 2.743, 3.103], [10.352, 3.356, 9.302]], "Sn": [[5.002, 0.237, 5.175], [3.283, 1.945, 9.789], [1.356, 4.386, 8.889], [5.375, 7.433, 4.581], [4.121, 5.503, 10.516], [6.556, 0.656, 8.016], [10.394, 8.368, 0.817], [1.582, 0.731, 1.527], [9.364, 3.223, 7.427], [4.777, 5.92, 7.403], [7.611, 9.282, 3.196], [6.526, 3.371, 9.872], [5.762, 8.549, 10.275], [4.641, 3.849, 4.876], [10.391, 1.281, 9.763], [0.423, 7.753, 7.791], [9.337, 3.782, 1.223], [7.775, 0.286, 0.768], [0.026, 1.91, 3.982], [7.718, 1.948, 4.393], [2.205, 7.46, 2.573], [1.354, 5.045, 5.43], [5.063, 2.32, 2.038], [8.922, 6.163, 9.485], [10.469, 7.957, 4.641], [2.054, 4.274, 1.983]]}}, "run_times": ["melt and quench on the learned potential PET-MAD-S 1.6 (with VASP's single points, to correct its pressure), 6 runs (98 to 103 atoms): 3,240 to 4,739 s each on 16 vCPUs (AMD EPYC).", "r²SCAN+rVV10 relaxation in VASP, 6 runs (98 to 103 atoms): 817 to 4,015 s each on 16 vCPUs (AMD EPYC, Intel Xeon).", "r²SCAN response to a field in VASP, 4 runs (98 to 103 atoms): 2,424 to 3,093 s each on 16 vCPUs (AMD EPYC, Intel Xeon).", "r²SCAN+rVV10 force constants in VASP, 4 runs (98 to 103 atoms): 1,497 to 1,864 s each on 16 vCPUs (AMD EPYC, Intel Xeon).", "r²SCAN+rVV10 elastic constants in VASP, 6 runs (98 to 103 atoms): 2,388 to 3,874 s each on 16 vCPUs (AMD EPYC, Intel Xeon).", "HSE06 levels in VASP, 4 runs (98 to 103 atoms): 281 to 424 s each on 16 vCPUs (AMD EPYC).", "r²SCAN optical spectrum in VASP, 4 runs (98 to 103 atoms): 1,111 to 2,348 s each on 16 vCPUs (AMD EPYC, Intel Xeon).", "r²SCAN response to a field in VASP (again, by damped steps, as the Born charges had missed their sum rule) (103 atoms): 4,614 s on 16 vCPUs (Intel Xeon)."]}